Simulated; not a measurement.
{"formula": "TiV2Se4", "space_group": "Fdd2", "property": "effective masses", "method": {"name": "r²SCAN without spin–orbit coupling or phonons, as the bare bands' conductivity masses, averaged over each edge's carriers at 300 K", "program": "The DFT code and BoltzTraP2 26.3.1", "known_error": "We have no test on magnets, whose masses depend strongly on the functional."}, "notes": ["A carrier's mass is the harmonic mean over directions.", "The distance to the next band is the least at one k-point, among the states within 0.1 eV of the edge.", "The moments are held in their order, which a real crystal may have lost at 300 K. Another order, even of nearly the same energy, can halve or double a heavy mass.", "Coordinates of k are in the reciprocal axes of the conventional cell.", "The remaining notes are on the crystal's structure and ground state.", "r²SCAN can choose the wrong magnetic order, or give one to a crystal that really has none."], "caution": "Some of these results are doubtful; see the notes after them.", "values": {"electron_mass_mₑ": 2.4, "electron_masses_by_direction_mₑ": {"along a": 1.7, "along b": 2.5, "along c": 3.5}, "electron_density_of_states_mass_mₑ": 3.3, "effective_density_of_conduction_states_at_300_K_per_cm3": 1.5e+20, "conduction_bottom_at": "Γ", "distance_to_the_next_conduction_band_of_its_spin_eV": 0.04, "hole_mass_mₑ": 2.3, "hole_masses_by_direction_mₑ": {"along a": 1.9, "along c": 2.5, "along b": 2.9}, "hole_density_of_states_mass_mₑ": 4.6, "effective_density_of_valence_states_at_300_K_per_cm3": 2.5e+20, "valence_top_at": "near k = (0.57, 0.46, 0.4)", "distance_to_the_next_valence_band_of_its_spin_eV": 0.01}, "structure": {"cell": {"a": 11.91, "b": 12.646, "c": 7.482}, "sites": [["Ti", "8a", 0, 0, 0], ["V", "16b", 0.0033, 0.2429, 0.7854], ["Se", "16b", 0.1218, 0.3297, 0.0312], ["Se", "16b", 0.1235, 0.0843, 0.2813]], "relaxed_in": "r²SCAN", "starting_structure": "a calculated one from the Alexandria database"}, "ground_state": {"method": "r²SCAN", "program": "dft", "energy_above_hull_meV_per_atom": 21, "magnetic_order": "antiferromagnetic"}, "notes_on_the_results": {"notes": ["The valence band comes within 0.02 eV of its top at a point near k = (0.58, 0.45, 0.38) too.", "The gap of these bands, 0.44 eV, is well under HSE06's, 1.19, but HSE06 can overstate the gaps of such compounds, so either may be the nearer.", "The real crystal may be a metal, without these band edges.", "The remaining notes are on the crystal's structure and ground state.", "The crystal's relaxation began in space group Cc with 14 atoms in the primitive cell, and ended within 0.03 Å of the higher symmetry of space group Fdd2.", "Without a U, the gap in r²SCAN of a compound with moments on an open d shell can be several times too narrow."]}, "run_times": {"this_property": ["r²SCAN single point with band energies, 6 runs (14 atoms, 189 k-points, spin-polarised): from 60 s (bands at 2 k-points) to 5.1 min (bands at 261 k-points) on 16 vCPUs, summing to 14 min.", "BoltzTraP2, band interpolation and Boltzmann transport (14 atoms, 16 bands, 583 irreducible k-points): 9 s on 4 vCPUs (AMD EPYC).", "Together these used 3.7 vCPU-hours."]}}